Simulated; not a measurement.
{"series": "A molecule breaks one of a surface atom's bonds (the proton's relay: none; the surface: amorphous SiO₂ with 4.1 OH per nm²; the site: 1; the bond: to *O (a back bond); the atom's end groups: (OH)₃; the atom's bonds to the solid: 1; the earlier steps: 2 × H₂O)", "what_changes": "the etchant", "about": "These values are gathered from the members' own records, and the series may have further members that aren't given here. A pair of members is compared in the methods that have both. The methods disagree on it if two put it in opposite orders, each by more than any stated margin, and it's otherwise too close to tell if one is within that margin. Signs are counted likewise. A percentage is null where the mean size is within the margin. Agreement between methods doesn't show that they're right.", "quantities": [{"quantity": "the barrier from the lowest earlier minimum on the surface to the saddle, in eV"}, {"quantity": "the largest rise on the whole way from the reactants to the products, any desorption included, in eV", "methods_and_checks": ["Plane-wave PAW DFT on slabs in VASP 6.6.1, with no zero-point terms. A learned potential proposed the structures, r²SCAN+rVV10 converged them, and any other method is a single point on those. Where 17 saddles from the same search were set against experiments, mostly for small molecules on silicon and metals, r²SCAN+rVV10's energy from the gas was off by 0.38 eV on average (70% of their mean size), and too low in 16. Against seven measured activation energies of eliminations from silanes, halodisilanes and germanes in the gas, r²SCAN+rVV10 with zero-point terms was off by 0.18 eV on average (8%), and missed our mark on the changes between like reactions (0.28 eV off, or about 100% of their mean size). On those molecules ωB97M-V (7%) and CCSD(T) (5%) met our marks. The highest step of one atom's removal didn't predict the measured activation energies of eight whole etches of Si and SiO₂, and missed our mark. Three of those, all by halogens or their atoms, had a stage for which no path to a stable product was found, and the other five were off by 0.8 eV on average (about 80%). These checks, and any counts of repeated searches, are from calculations in our DFT code, another code. The quickest 26 of 28 steps that were searched afresh in both codes had the same sort of outcome, though in one a search found only a part of the path. Their r²SCAN+rVV10 barriers and other energies differed by a mean 0.018 eV (under 2%), and by at most 0.05 eV but for two reaction energies (0.13 and 0.28 eV), whose searches probably found different products. The other 2 weren't compared. RPBE has no dispersion term, so can put a state that dispersion binds, as it does a large adsorbed molecule, far too high. The methods' agreement is therefore also counted without it. A value “on a cluster” is a hybrid's on the slab, corrected to the named method on a cluster that is cut from it, and so isn't independent of that hybrid's."]}, {"quantity": "the saddle's energy from the gas, in eV"}, {"quantity": "the adsorption energy, in eV", "methods_and_checks": ["Plane-wave PAW DFT on slabs in VASP 6.6.1, with no zero-point terms. A learned potential proposed the structures, r²SCAN+rVV10 converged them, and any other method is a single point on those. Where 17 saddles from the same search were set against experiments, mostly for small molecules on silicon and metals, r²SCAN+rVV10's energy from the gas was off by 0.38 eV on average (70% of their mean size), and too low in 16. Against seven measured activation energies of eliminations from silanes, halodisilanes and germanes in the gas, r²SCAN+rVV10 with zero-point terms was off by 0.18 eV on average (8%), and missed our mark on the changes between like reactions (0.28 eV off, or about 100% of their mean size). On those molecules ωB97M-V (7%) and CCSD(T) (5%) met our marks. The highest step of one atom's removal didn't predict the measured activation energies of eight whole etches of Si and SiO₂, and missed our mark. Three of those, all by halogens or their atoms, had a stage for which no path to a stable product was found, and the other five were off by 0.8 eV on average (about 80%). These checks, and any counts of repeated searches, are from calculations in our DFT code, another code. The quickest 26 of 28 steps that were searched afresh in both codes had the same sort of outcome, though in one a search found only a part of the path. Their r²SCAN+rVV10 barriers and other energies differed by a mean 0.018 eV (under 2%), and by at most 0.05 eV but for two reaction energies (0.13 and 0.28 eV), whose searches probably found different products. The other 2 weren't compared. RPBE has no dispersion term, so can put a state that dispersion binds, as it does a large adsorbed molecule, far too high. The methods' agreement is therefore also counted without it. A value “on a cluster” is a hybrid's on the slab, corrected to the named method on a cluster that is cut from it, and so isn't independent of that hybrid's."], "agreement": {"margin": 0.03, "all methods but CCSD(T) on a cluster and RPBE and ωB97M-V on a cluster": {"on_each_pair's_order": {"agree": 5, "disagree": 0, "too_close_to_tell": 1}}, "all methods": {"on_each_pair's_order": {"agree": 5, "disagree": 0, "too_close_to_tell": 1}}, "HSE06-D3(BJ) against r²SCAN+rVV10": {"on_each_pair's_order": {"agree": 5, "disagree": 0, "too_close_to_tell": 1}, "mean_difference": 0.055, "mean_absolute_difference_as_percent_of_the_mean_size": 5.7}, "rev-vdW-DF2 against r²SCAN+rVV10": {"on_each_pair's_order": {"agree": 5, "disagree": 0, "too_close_to_tell": 1}, "mean_difference": 0.05, "mean_absolute_difference_as_percent_of_the_mean_size": 5.2}, "CCSD(T) on a cluster against r²SCAN+rVV10": {"on_each_pair's_order": {"agree": 5, "disagree": 0, "too_close_to_tell": 1}, "mean_difference": 0.0725, "mean_absolute_difference_as_percent_of_the_mean_size": 7.5}, "RPBE against r²SCAN+rVV10": {"on_each_pair's_order": {"agree": 5, "disagree": 0, "too_close_to_tell": 1}, "mean_difference": 0.595, "mean_absolute_difference_as_percent_of_the_mean_size": 61.8}, "ωB97M-V on a cluster against r²SCAN+rVV10": {"on_each_pair's_order": {"agree": 5, "disagree": 0, "too_close_to_tell": 1}, "mean_difference": 0.0625, "mean_absolute_difference_as_percent_of_the_mean_size": 6.5}}}, {"quantity": "the reaction energy, in eV", "methods_and_checks": ["Plane-wave PAW DFT on slabs in VASP 6.6.1, with no zero-point terms. A learned potential proposed the structures, r²SCAN+rVV10 converged them, and any other method is a single point on those. Where 17 saddles from the same search were set against experiments, mostly for small molecules on silicon and metals, r²SCAN+rVV10's energy from the gas was off by 0.38 eV on average (70% of their mean size), and too low in 16. Against seven measured activation energies of eliminations from silanes, halodisilanes and germanes in the gas, r²SCAN+rVV10 with zero-point terms was off by 0.18 eV on average (8%), and missed our mark on the changes between like reactions (0.28 eV off, or about 100% of their mean size). On those molecules ωB97M-V (7%) and CCSD(T) (5%) met our marks. The highest step of one atom's removal didn't predict the measured activation energies of eight whole etches of Si and SiO₂, and missed our mark. Three of those, all by halogens or their atoms, had a stage for which no path to a stable product was found, and the other five were off by 0.8 eV on average (about 80%). These checks, and any counts of repeated searches, are from calculations in our DFT code, another code. The quickest 26 of 28 steps that were searched afresh in both codes had the same sort of outcome, though in one a search found only a part of the path. Their r²SCAN+rVV10 barriers and other energies differed by a mean 0.018 eV (under 2%), and by at most 0.05 eV but for two reaction energies (0.13 and 0.28 eV), whose searches probably found different products. The other 2 weren't compared. RPBE has no dispersion term, so can put a state that dispersion binds, as it does a large adsorbed molecule, far too high. The methods' agreement is therefore also counted without it. A value “on a cluster” is a hybrid's on the slab, corrected to the named method on a cluster that is cut from it, and so isn't independent of that hybrid's."], "agreement": {"margin": 0.03, "all methods but CCSD(T) on a cluster and RPBE and ωB97M-V on a cluster": {"on_each_pair's_order": {"agree": 6, "disagree": 0}}, "all methods": {"on_each_pair's_order": {"agree": 6, "disagree": 0}}, "HSE06-D3(BJ) against r²SCAN+rVV10": {"on_each_pair's_order": {"agree": 6, "disagree": 0}, "mean_difference": 0.0425, "mean_absolute_difference_as_percent_of_the_mean_size": 6.6}, "rev-vdW-DF2 against r²SCAN+rVV10": {"on_each_pair's_order": {"agree": 6, "disagree": 0}, "mean_difference": -0.105, "mean_absolute_difference_as_percent_of_the_mean_size": 16.4}, "RPBE against r²SCAN+rVV10": {"on_each_pair's_order": {"agree": 6, "disagree": 0}, "mean_difference": -1.0, "mean_absolute_difference_as_percent_of_the_mean_size": 156.6}, "CCSD(T) on a cluster against r²SCAN+rVV10": {"on_each_pair's_order": {"agree": 3, "disagree": 0}, "mean_difference": 0.0533, "mean_absolute_difference_as_percent_of_the_mean_size": 9.1}, "ωB97M-V on a cluster against r²SCAN+rVV10": {"on_each_pair's_order": {"agree": 3, "disagree": 0}, "mean_difference": 0.03, "mean_absolute_difference_as_percent_of_the_mean_size": 5.1}}}]}